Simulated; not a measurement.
{"formula": "Cs2LiCaCl5", "space_group": "Cmc2_1", "property": "effective masses", "method": {"name": "r²SCAN+rVV10 without spin–orbit coupling or phonons, as the bare bands' conductivity masses, averaged over each edge's carriers at 300 K", "program": "The DFT code and BoltzTraP2 26.3.1", "known_error": "We have no test on bands as narrow as its holes', whose masses depend strongly on the functional, and whose real carriers often hop as small polarons, while in our tests the electrons' masses of 12 semiconductors were 8% off HSE06's."}, "notes": ["A carrier's mass is the harmonic mean over directions.", "The distance to the next band is the least at one k-point, among the states within 0.1 eV of the edge.", "Values are capped at 50 mₑ. A heavier mass is only rough, and the interpolation's noise can make it far too light.", "Coordinates of k are in the reciprocal axes of the conventional cell.", "The remaining notes are on the crystal's structure and ground state.", "The gap of a halide in r²SCAN+rVV10 is typically 25 to 35% too narrow, by our tests."], "caution": "Some of these results are doubtful; see the notes after them.", "values": {"electron_mass_mₑ": 0.99, "electron_masses_by_direction_mₑ": {"along a": 0.51, "along c": 0.96, "along b": 29}, "electron_density_of_states_mass_mₑ": 1.7, "effective_density_of_conduction_states_at_300_K_per_cm3": 5.5e+19, "conduction_bottom_at": "zone-boundary point k = (0, 1, 0)", "distance_to_the_next_conduction_band_eV": 0.06, "hole_mass_mₑ": 8.1, "hole_masses_by_direction_mₑ": {"along a": 2.9, "along c": 46, "along b": "over 50"}, "hole_density_of_states_mass_mₑ": 8.4, "effective_density_of_valence_states_at_300_K_per_cm3": 6.1e+20, "valence_top_at": "Γ", "distance_to_the_next_valence_band_eV": 0.0}, "structure": {"cell": {"a": 4.216, "b": 19.568, "c": 13.572}, "sites": [["Cs", "4a", 0, 0.1074, 0], ["Cs", "4a", 0, 0.1276, 0.3781], ["Li", "4a", 0, 0.436, 0.235], ["Ca", "4a", 0, 0.2078, 0.6694], ["Cl", "4a", 0, 0.0679, 0.6478], ["Cl", "4a", 0, 0.2845, 0.0384], ["Cl", "4a", 0, 0.3138, 0.301], ["Cl", "4a", 0, 0.3425, 0.6861], ["Cl", "4a", 0, 0.4956, 0.378]], "relaxed_in": "r²SCAN+rVV10", "starting_structure": "a calculated one from the Alexandria database"}, "ground_state": {"method": "r²SCAN+rVV10", "program": "dft", "energy_above_hull_meV_per_atom": 40, "magnetic_order": "none"}, "notes_on_the_results": {"notes": ["The valence band comes within 0.02 eV of its top at the zone-boundary point k = (0, 1, 0) too.", "Holes, whose edge lies at Γ: 2.90 mₑ along a, 45.7 along c and 510 along b, with a harmonic mean of 8.14. Their band comes within 0.02 eV of that edge at the zone-boundary point k = (0, 1, 0), where the gap counts as direct. Their density-of-states mass, with all bands and valleys, is 8.35 mₑ. At the edge's own wavevector, the next band lies 0.04 eV lower. Among the states within 0.1 eV of the edge, that vertical distance falls to zero.", "HSE06 puts the conduction bottom at Γ, so the electrons' masses may differ from these."]}, "run_times": {"this_property": ["r²SCAN+rVV10 single point with band energies, 6 runs (18 atoms, 20 k-points): from 13 s (bands at 28 k-points) to 2.8 min (bands at 320 k-points) on 16 vCPUs, summing to 5.7 min.", "BoltzTraP2, band interpolation and Boltzmann transport (18 atoms, 11 bands, 411 irreducible k-points): 12 s on 4 vCPUs (AMD EPYC).", "Together these used 91 vCPU-minutes."]}}